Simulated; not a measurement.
{"formula": "Ca2CuSn3", "space_group": "Pmm2", "property": "Mössbauer parameters", "of": {"nucleus": "119Sn"}, "method": {"name": "r²SCAN", "program": "dft", "known_error": "In our tests its isomer shifts missed 27 measured ones by 0.12 mm/s on average, and its splittings were typically a quarter off, and too large for tin(II)."}, "notes": ["The parameters are for atoms at rest. Velocities are for the γ ray of 23.87 keV. The splitting has the sign of eQVzz, for the excited level's tabulated quadrupole moment Q of −132 mb (Stone, IAEA, INDC(NDS)-0833, 2021). A site's number counts its element's sites in the structure's order.", "The isomer shift is against CaSnO₃ or SnO₂, from the density at the nucleus by a straight line that is fitted to the measured shifts of 27 sites. How well it ranks similar crystals hasn't been tested.", "Spin–orbit coupling is left out, which can move the gradients at and beside Sn. In our tests it moved some heavy elements' by next to nothing, and Bi's in Bi₂Se₃ by over half."], "structure": {"cell": {"a": 4.518, "b": 4.553, "c": 7.895}, "sites": [["Ca", "1a", 0, 0, 0], ["Ca", "1b", 0, 0.5, 0.4799], ["Cu", "1c", 0.5, 0, 0.2998], ["Sn", "1c", 0.5, 0, 0.6153], ["Sn", "1d", 0.5, 0.5, 0.1769], ["Sn", "1d", 0.5, 0.5, 0.8232]], "relaxed_in": "r²SCAN", "starting_structure": "a calculated one from the Alexandria database"}, "values": {"sites": {"Sn1": {"isomer_shift_mm_per_s": 1.96, "quadrupole_splitting_mm_per_s": -1.12, "Vzz_1e21_V_per_m2": 12.4, "asymmetry": 0.74, "Vzz_axis": "along b"}, "Sn2": {"isomer_shift_mm_per_s": 1.84, "quadrupole_splitting_mm_per_s": -1.82, "Vzz_1e21_V_per_m2": 20.0, "asymmetry": 0.79, "Vzz_axis": "along c"}, "Sn3": {"isomer_shift_mm_per_s": 1.92, "quadrupole_splitting_mm_per_s": 0.78, "Vzz_1e21_V_per_m2": -8.82, "asymmetry": 0.62, "Vzz_axis": "along a"}}, "mean_isomer_shift_mm_per_s": 1.9}, "ground_state": {"method": "r²SCAN", "program": "dft", "energy_above_hull_meV_per_atom": 81, "magnetic_order": "none"}, "notes_on_the_results": {"notes": ["By Löwdin's projections, Sn1's valence shell holds 1.43 s and 3.13 p electrons, of which the p orbital along the axis of Vzz holds 0.87 electrons, and the two across it 1.13 each on average; Sn2's valence shell holds 1.44 s and 3.38 p electrons, of which the p orbital along the axis of Vzz holds 0.88 electrons, and the two across it 1.25 each on average; Sn3's valence shell holds 1.34 s and 2.99 p electrons, of which the p orbital along the axis of Vzz holds 1.20 electrons, and the two across it 0.90 each on average. These counts move charge from anions to cations, so they compare only between sites with like neighbours, and to about 0.03 electron. In our tests such counts followed large changes of a gradient, but not always those of about 10%. In a few test crystals an s electron was worth about +3.6 mm/s of shift, and a p electron −0.4."]}, "run_times": {"this_property": ["r²SCAN single point with electric field gradients (6 atoms, 2,366 k-points): 29 s on 16 vCPUs (Intel Xeon).", "r²SCAN single point with electric field gradients (6 atoms, 1,176 k-points): 89 s on 4 vCPUs (Intel Xeon).", "r²SCAN single point (6 atoms, 540 k-points): 29 s on 4 vCPUs (Intel Xeon).", "Together these used 16 vCPU-minutes."]}}